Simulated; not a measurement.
{"what": "The passage of one Ne atom from the gas through monolayer 1H-MoTe₂ with no defect.", "series": ["Gases through monolayer 1H-MoTe₂ with no defect (the gas changes)", "Ne through openings in monolayer 1H-MoTe₂ (the opening changes)", "Ne through sheets with no defect (the sheet changes)"], "method": "Plane-wave PAW DFT in VASP 6.6.1, with Gaussian smearing of 0.01 eV, and a correction of the energy for the cell's dipole. Structures, and every value that names no other method, are from r²SCAN+rVV10 on Γ alone, at its own lattice constant. Structures, paths and vibrations are on quicker settings (450 eV, coarser grids and softer datasets), and the values under energies are single points at 500 eV. At each minimum and top the next lower total moment was tried too. So was the next higher, if the free guest and the empty sheet have that much, if moments were opposed, or if the gap for turning a spin was under 1.2 eV. Where a low-lying state had two or more unpaired electrons on separate atoms, one start with those opposed was tried as well. The values of HSE06+D3(BJ), rev-vdW-DF2, RPBE+D3(0) are single points at those structures, from r²SCAN+rVV10's lowest spin state and any of another total within 0.4 eV, and not their own minima or saddles. D3 is added by the library dftd3, with no three-body term. Each value under energies includes the change that r²SCAN+rVV10 gave on a shifted 2×2 k-mesh. The periodic cell is neutral, with one guest, and the sheet free-standing, with no substrate or field. Spin is collinear, with no spin–orbit coupling. Energies are static, with no zero-point or thermal terms, except where they say so.", "search": "The learned potential PET-MAD-S 1.6 proposed the structures. It relaxed the gas from 36 random places and turns within the sheet, each at a fixed height and within 2.2 Å of the cell's middle, and from ten above it. From 5 of the lowest of those in which the gas and the sheet stayed whole, it pulled the gas out to both sides, which gave 5 whole ways through. r²SCAN+rVV10 followed the lowest from end to end, by our own optimiser: each image was relaxed across the path, with a spring to its proposed place, and the saddles of any highest humps were then converged with no spring. A saddle's order was tested only in the gas's own vibrations. Minima were relaxed in r²SCAN+rVV10 with every atom free and the cell fixed. No way was tried on which the gas comes out in pieces or changes atoms with the sheet, and reactions weren't searched for, so a lower route or minimum may exist.", "lab_check": "This kind missed four of its five marks against measurements, in r²SCAN+rVV10, one of them only for want of two rates. The barriers out of bilayer silica's cage for Ar, Kr and Xe are 1% under, 11% over and 22% over those that we infer from release temperatures on Ru (Zhong et al., Adv. Funct. Mater. 29, 1806583), so their rise from Ar to Xe is 57% too steep. Ten wells on graphene are 19% deeper in all than values scaled from graphite's, and neon's twice as deep. Three wells' heights are within 4%. Of twelve measured limits on rates through perfect sheets, ten are met, and for two we have no rate. We found no measured barrier for a known vacancy, boundary or hole, so those are unchecked.", "known_errors": "The search can miss a lower path or minimum. Eight random cases were searched again, harder and from another seed: seven gave the same within 2 meV, and one a top 16% higher. In cells 1.8 times as large, three cases on graphene and h-BN had tops and wells within 7%. The other functionals are at the main one's lattice constant, so part of their spread is strain. In graphene and h-BN, RPBE gains about 0.8 eV for each Å by which the sheet's bonds lengthen in all, which can be most of a low barrier, and rev-vdW-DF2 a third of that. On the chalcogenides that turns the relaxations' noise into up to 0.01 eV, or all of helium's well. ", "definitions": "Energies count from the free, relaxed gas and the empty sheet, unless they say otherwise. The path runs from above the sheet to below it. A height is that of the gas's centre of mass over the sheet's middle plane, as that lies about the opening. A well is a minimum in which the gas is whole, and none of its atoms lies within 1.2 times their covalent radii's sum of one of the sheet's. A minimum that fails that test counts as bonded, but for a noble gas's. The energy that is simply called the well's is that of the lowest before the path's first hump, or where the faces are alike, of any deeper one after its last, whose mirror image would come first. One within the opening is any between the first and last humps, and can lie outside the sheet. The contacts are the shortest, and the tightest for the atoms' covalent radii, and needn't be whole shells. An element's widening is the mean move, away from the gas and within the sheet's plane, of its atom that is nearest to the gas and any up to 0.3 Å further.", "empty_sheet": {"cell": "Mo21Te42", "lattice_constant_A": 3.545, "faces_are_alike": true, "widest_straight_channel_radius_to_the_nuclei_A": 2.05, "cell_moment_muB": 0, "gap_between_the_cells_levels_at_Γ_eV": {"r²SCAN+rVV10": 1.16, "HSE06+D3(BJ)": 1.52}}, "free_gas": {"moment_muB": 0}, "energies": {"top_over_the_free_gas_eV": {"r²SCAN+rVV10": 5.48, "HSE06+D3(BJ)": 5.75, "rev-vdW-DF2": 5.42, "RPBE+D3(0)": 5.77}, "well_over_the_free_gas_eV": {"r²SCAN+rVV10": -0.049, "HSE06+D3(BJ)": -0.037, "rev-vdW-DF2": -0.038, "RPBE+D3(0)": -0.046}, "well_within_the_opening_over_the_free_gas_eV": {"r²SCAN+rVV10": 4.97, "HSE06+D3(BJ)": 5.23, "rev-vdW-DF2": 5.02, "RPBE+D3(0)": 5.41}, "top_over_the_well_eV": {"r²SCAN+rVV10": 5.53, "HSE06+D3(BJ)": 5.78, "rev-vdW-DF2": 5.45, "RPBE+D3(0)": 5.82}, "top_over_the_well_within_the_opening_eV": {"r²SCAN+rVV10": 0.51, "HSE06+D3(BJ)": 0.52, "rev-vdW-DF2": 0.39, "RPBE+D3(0)": 0.36}}, "agreement": {"top_over_the_free_gas": "The 4 functionals span 0.35 eV (6% of r²SCAN+rVV10's value), and agree on the sign.", "well_over_the_free_gas": "The 4 functionals span 0.012 eV (24% of r²SCAN+rVV10's value), and agree on the sign."}, "the_gas's_vibrations_per_cm": {"about": "Harmonic, with the sheet held still, and negative where imaginary. Those under about 100 are within the noise.", "at_the_top": [354, 364], "along_the_path": -143}, "what_zero_point_energy_would_add_to_the_top_eV": 0.044, "rates": {"about": "Passages a second through one opening, from the gas at 1 bar, by harmonic transition-state theory with no tunnelling: the prefactor times exp(−top/kT). The prefactor has the ideal gas's free energy, and its vibrations and zero-point energy, free and at the top, with the sheet held still and soft or imaginary modes taken as at least 50 cm⁻¹. It counts one saddle, however many alike there are, and assumes that the opening is empty, so it's rough, by a factor of ten or more. A method whose rate would exceed that at which the gas arrives at the channel is left out.", "at_25_C": {"the_gas's_entropy_J_per_mol_K": 146, "log10_of_arrivals_per_s": 8.7, "log10_of_the_prefactor_per_s": 5.7, "log10_of_the_rate_per_s": {"r²SCAN+rVV10": -87.0, "HSE06+D3(BJ)": -91.5, "rev-vdW-DF2": -86.0, "RPBE+D3(0)": -91.9}, "spread_in_decades": 5.9}, "at_400_C": {"the_gas's_entropy_J_per_mol_K": 163, "log10_of_arrivals_per_s": 8.5, "log10_of_the_prefactor_per_s": 5.9, "log10_of_the_rate_per_s": {"r²SCAN+rVV10": -35.1, "HSE06+D3(BJ)": -37.1, "rev-vdW-DF2": -34.7, "RPBE+D3(0)": -37.3}, "spread_in_decades": 2.6}}, "well_before_the_top": {"height_A": 5.04, "closest_contacts_A": ["Ne to Te 3.78", "Ne to Te 3.80", "Ne to Te 3.94"], "bader_charge_e": -0.01, "largest_move_of_a_sheet_atom_A": 0.0, "cell_moment_muB": 0, "gap_between_the_cells_levels_at_Γ_eV": {"r²SCAN+rVV10": 1.16, "HSE06+D3(BJ)": 1.52}}, "well_within_the_opening": {"height_A": 0.0, "closest_contacts_A": ["Ne to Mo 2.26", "Ne to Mo 2.34", "Ne to Mo 2.34"], "bader_charge_e": -0.15, "widening_A": {"Mo": 0.27}, "largest_move_of_a_sheet_atom_A": 0.28, "cell_moment_muB": 0, "largest_opposed_moments_in_the_atoms'_spheres_muB": {"r²SCAN+rVV10": [0.69, -0.69], "HSE06+D3(BJ)": [1.01, -1.01]}, "gap_between_the_cells_levels_at_Γ_eV": {"r²SCAN+rVV10": 0.78, "HSE06+D3(BJ)": 1.28}}, "top_of_the_path": {"height_A": 1.0, "closest_contacts_A": ["Ne to Mo 2.45", "Ne to Mo 2.45", "Ne to Mo 2.45", "Ne to Te 2.53", "Ne to Te 2.53", "Ne to Te 2.53"], "bader_charge_e": -0.17, "widening_A": {"Mo": 0.19, "Te": 0.37}, "largest_move_of_a_sheet_atom_A": 0.38, "cell_moment_muB": 0, "gap_between_the_cells_levels_at_Γ_eV": {"r²SCAN+rVV10": 0.85, "HSE06+D3(BJ)": 1.16}, "energy_of_deforming_the_sheet_alone_eV": 1.72}, "path": {"about": "In r²SCAN+rVV10 on the quicker settings and the coarser mesh, with the smearing's entropy. Here energies count from the first image, in which the gas is already near the sheet, at about -0.04 eV from the free gas. The images include the saddles that were climbed. The others are only roughly relaxed, on springs, and can lie a few per cent over those. Of two humps that mirror each other only one was climbed. ", "images_height_A": [4.79, 4.27, 3.75, 3.25, 2.75, 2.23, 1.72, 1.0, 0.71, 0.23, -0.23, -0.71, -1.21, -1.72, -2.23, -2.75, -3.25, -3.75, -4.27, -4.79], "images_eV": [0.0, 0.08, 0.39, 1.08, 2.18, 3.48, 4.71, 5.49, 5.38, 5.03, 5.03, 5.38, 5.43, 4.71, 3.49, 2.18, 1.08, 0.39, 0.08, 0.0], "saddles": [{"height_A": 1.0, "eV": 5.49}]}, "structures": {"about": "Cartesian positions in Å, from r²SCAN+rVV10, of the guest and then of 24 of the sheet's atoms about its way.", "cell": [[15.951, 3.07, 0.0], [-10.634, 12.279, 0.0], [0.0, 0.0, 18.0]], "empty": ["Mo 0.00 2.05 0.00", "Te 1.77 1.02 1.79", "Te 1.77 1.02 -1.79", "Te 0.00 4.09 1.79", "Te 0.00 4.09 -1.79", "Mo 5.32 -1.02 0.00", "Mo 3.54 2.05 0.00", "Mo -3.54 -4.09 0.00", "Te -1.77 -5.12 -1.79", "Te -3.54 -2.05 1.79", "Te -3.54 -2.05 -1.79", "Mo 0.00 -4.09 0.00", "Te 1.77 -5.12 1.79", "Te 1.77 -5.12 -1.79", "Mo -1.77 -1.02 0.00", "Te 0.00 -2.05 1.79", "Te 0.00 -2.05 -1.79", "Mo -3.54 2.05 0.00", "Te -1.77 1.02 1.79", "Te -1.77 1.02 -1.79", "Mo 3.54 -4.09 0.00", "Mo 1.77 -1.02 0.00", "Te 3.54 -2.05 1.79", "Te 3.54 -2.05 -1.79"], "well_before_the_top": ["Ne 1.79 -1.22 5.04", "Mo 0.00 2.05 0.00", "Te 1.77 1.02 1.80", "Te 1.77 1.02 -1.79", "Te 0.00 4.09 1.79", "Te 0.00 4.09 -1.79", "Mo 5.32 -1.02 0.00", "Mo 3.54 2.05 0.00", "Mo -3.54 -4.09 0.00", "Te -1.77 -5.12 -1.79", "Te -3.54 -2.05 1.79", "Te -3.54 -2.05 -1.79", "Mo 0.00 -4.09 0.00", "Te 1.77 -5.12 1.79", "Te 1.77 -5.12 -1.79", "Mo -1.77 -1.02 0.00", "Te 0.00 -2.05 1.79", "Te 0.00 -2.05 -1.79", "Mo -3.54 2.05 0.00", "Te -1.77 1.02 1.79", "Te -1.77 1.02 -1.79", "Mo 3.54 -4.09 0.00", "Mo 1.77 -1.02 0.00", "Te 3.55 -2.05 1.79", "Te 3.54 -2.05 -1.79"], "well_within_the_opening": ["Ne 0.00 0.04 0.00", "Mo -0.01 2.29 0.00", "Te 1.87 1.09 1.78", "Te 1.87 1.09 -1.79", "Te 0.00 4.18 1.86", "Te 0.00 4.19 -1.86", "Mo 5.33 -1.05 0.00", "Mo 3.63 2.10 0.00", "Mo -3.57 -4.09 0.00", "Te -1.79 -5.13 -1.80", "Te -3.64 -2.10 1.87", "Te -3.64 -2.10 -1.87", "Mo 0.01 -4.18 0.00", "Te 1.80 -5.13 1.80", "Te 1.80 -5.13 -1.80", "Mo -2.02 -1.16 0.00", "Te 0.01 -2.13 1.77", "Te 0.00 -2.14 -1.77", "Mo -3.64 2.09 0.00", "Te -1.87 1.08 1.78", "Te -1.87 1.08 -1.78", "Mo 3.58 -4.08 0.00", "Mo 2.02 -1.15 0.00", "Te 3.64 -2.09 1.87", "Te 3.64 -2.10 -1.87"], "top_of_the_path": ["Ne 0.00 0.00 1.13", "Mo -0.01 2.24 0.14", "Te 2.09 1.21 1.90", "Te 1.77 1.03 -1.59", "Te -0.01 4.23 1.90", "Te -0.02 4.09 -1.78", "Mo 5.33 -1.04 0.01", "Mo 3.69 2.14 -0.01", "Mo -3.56 -4.10 0.01", "Te -1.80 -5.13 -1.83", "Te -3.66 -2.12 1.90", "Te -3.53 -2.06 -1.78", "Mo 0.01 -4.26 -0.01", "Te 1.82 -5.21 1.77", "Te 1.80 -5.11 -1.85", "Mo -1.94 -1.13 0.14", "Te 0.01 -2.41 1.90", "Te 0.01 -2.05 -1.59", "Mo -3.69 2.13 -0.01", "Te -2.09 1.20 1.90", "Te -1.78 1.02 -1.59", "Mo 3.56 -4.08 0.00", "Mo 1.94 -1.11 0.14", "Te 3.66 -2.11 1.90", "Te 3.55 -2.03 -1.78"]}, "run_times": ["r²SCAN+rVV10 relaxations of the perfect sheet's unit in VASP, at eight lattice constants (3 atoms): 401 s on 32 vCPUs (AMD EPYC).", "r²SCAN+rVV10 relaxation in VASP, with any trials of other spin states, 5 runs (63 to 64 atoms): 831 to 5,572 s each on 32 vCPUs (AMD EPYC, Intel Xeon).", "a search for resting places and paths, by the learned potential PET-MAD-S 1.6 (64 atoms): 235 s on 8 vCPUs (AMD EPYC).", "r²SCAN+rVV10 relaxation of one image across its path, in VASP, 20 runs (64 atoms): 345 to 1,317 s each on 16 vCPUs (AMD EPYC, Intel Xeon).", "r²SCAN+rVV10 search for a saddle in VASP, with the guest's vibrations and any trials of other spin states there (64 atoms): 2,387 s on 32 vCPUs (Intel Xeon).", "single points in VASP, with any trials of other spin states, by r²SCAN+rVV10, rev-vdW-DF2, RPBE+D3(0), 4 runs (63 to 64 atoms): 4,062 to 23,240 s each on 16 vCPUs (AMD EPYC, Intel Xeon).", "single points in VASP, with any trials of other spin states, by r²SCAN+rVV10, HSE06+D3(BJ), 4 runs (63 to 64 atoms): 2,051 to 15,804 s each on 32 vCPUs (AMD EPYC, Intel Xeon).", "single points in VASP, with any trials of other spin states, by r²SCAN+rVV10 (63 atoms): 5,813 s on 16 vCPUs (AMD EPYC).", "single points in VASP, with any trials of other spin states, by r²SCAN+rVV10, rev-vdW-DF2, RPBE+D3(0) (1 atoms): 205 s on 8 vCPUs (Intel Xeon).", "single points in VASP, with any trials of other spin states, by r²SCAN+rVV10, HSE06+D3(BJ) (1 atoms): 143 s on 8 vCPUs (Intel Xeon).", "single points in VASP, with any trials of other spin states, by r²SCAN+rVV10 (1 atoms): 58 s on 8 vCPUs (AMD EPYC)."]}